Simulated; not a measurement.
{"formula": "Na3CrNp2N6", "space_group": "C2/m", "property": "refractive index and optical absorption", "method": {"name": "r²SCAN by independent particles, moved to HSE06's gap, without excitons, local fields, phonons or spin–orbit coupling", "program": "dft", "known_error": "We have no test on magnets, and in our tests on 54 other crystals with direct gaps over 1.2 eV, it missed the refractive index measured below the gap by 3% on average."}, "notes": ["In a magnet one shift for all transitions is crude, and those within an ion's own shell, which colour many such crystals, are missing. With Np, spin–orbit coupling could lower the edge by anything from almost nothing to about 1.2 eV, and no value from this spectrum is corrected for that. If p, d or f levels of Np form a band edge, spin–orbit coupling mixes them, which can brighten a weak or forbidden transition, though not one that parity forbids, and can shrink the spread between polarisations. r²SCAN misplaces the f levels of Np, so the transitions from or to them are unreliable.", "Spin–orbit coupling, which is left out, splits a partly filled f shell, and may change the gap and this spectrum markedly.", "HSE06 can open a false gap in a magnetic chalcogenide, pnictide or intermetallic compound of V, Cr, Fe, Co or Ni that is really a metal, or make a real gap far too wide: in one of our tests three times the measured one.", "The onsets share the error of HSE06's gap. We have no test on such magnets, and in our tests on four magnetic dioxides of actinides HSE06 missed the measured gap by 0.3 eV on average.", "The remaining notes are on the crystal's structure and ground state.", "A partly filled 5f shell has several states in r²SCAN, and a calculation can end in one that is up to 0.1 eV per atom above the lowest, with another gap and another ranking of the magnetic orders.", "The ground state's moments on neptunium are the spins alone, without the orbital moments that spin–orbit coupling brings. The real moments on neptunium, and their order, may be quite different, or they may vanish.", "r²SCAN puts the filled 5f levels of neptunium too high and the empty ones too low, so the real gap may be much wider than r²SCAN's.", "r²SCAN can choose the wrong magnetic order, or give one to a crystal that really has none."], "caution": "The crystal's structure or ground state is in some doubt; see the notes after the results.", "values": {"refractive_index_at_long_wavelengths": 2.84, "electronic_permittivity": 8.05, "refractive_index_at_589_nm": 3.44, "refractive_index_at_589_nm_by_polarisation": {"perpendicular to the ab plane": 2.41, "along b": 3.83, "along a": 3.91}, "birefringence_at_long_wavelengths": 0.827, "birefringence_at_589_nm": 1.505, "abbe_number": null, "onset_of_direct_absorption_at_1_per_μm_eV": 1.9, "onset_above_band_gap_eV": 0.38, "onset_of_direct_absorption_at_10_per_μm_eV": 2.04, "direct_absorption_at_589_nm_per_μm": 13, "efficiency_of_an_ideal_solar_cell_0.5_μm_thick_by_direct_absorption_percent": 19.2}, "structure": {"cell": {"a": 5.678, "b": 9.885, "c": 5.894, "beta": 108.32}, "sites": [["Na", "2a", 0, 0, 0], ["Na", "4g", 0, 0.3418, 0], ["Cr", "2d", 0, 0.5, 0.5], ["Np", "4h", 0, 0.1665, 0.5], ["N", "4i", 0.2298, 0, 0.6876], ["N", "8j", 0.2293, 0.3341, 0.6875]], "relaxed_in": "r²SCAN", "starting_structure": "a calculated one from the Alexandria database"}, "ground_state": {"method": "r²SCAN", "program": "dft", "energy_above_hull_meV_per_atom": 20, "magnetic_order": "ferromagnetic", "kind_of_order_is_decided_in_this_method": false}, "notes_on_the_results": {"notes": ["Every transition is moved up by 0.82 eV, which makes the least direct gap 1.84 eV, as in HSE06. The band gap in HSE06 is 1.53 eV, and without phonons nothing is absorbed between the two.", "The transition across r²SCAN's least direct gap, at Γ, is forbidden or nearly so: its Kane energy 2|p|²/m is under 0.01 eV. The first transition at that point whose mean Kane energy is 1 eV or more lies 1.69 eV higher.", "Some polarisation reaches 1 per μm at 1.89 eV, and at 1.98 eV all of them do, a spread of 0.10 eV. The first polarisation lies along b and the last nearly perpendicular to the ab plane, 90° apart.", "Up to 9 eV, the mean ε₂, smoothed by 0.1 eV, has peaks of 5.2 at 2.4 eV, 7.8 at 4.1 eV and 7.7 at 6.2 eV.", "Light of 589 nm lies above the direct gap, so the index there is the real part of a complex one, which we haven't tested and which can change fast with the wavelength. The mean index doesn't rise from 656 nm to 486, where it is 3.46 and 3.06, so it has no Abbe number.", "Sunlight (AM1.5G) offers 28.1 mA/cm² above the band gap of 1.53 eV, of which a film 500 nm thick on a mirror, with no reflection at its front, absorbs 17.2 by direct transitions. With only the radiative loss of a perfect absorber with that gap, a film's efficiency would be 19.2%. With so indirect a gap a real film also absorbs with a phonon's help, as silicon does, and could be far more efficient.", "The remaining notes are on the crystal's structure and ground state.", "The magnetic order is undecided, since the lowest states are too close to rank with confidence.", "The gap depends on the order: in r²SCAN and on the same k-points, another state, with opposed spins and no net moment, has a gap that is 0.09 eV wider."]}, "run_times": {"this_property": ["HSE06 single point with band energies, 2 runs (12 atoms, 45 k-points, bands at 8 k-points, spin-polarised): 3.2 to 4.5 min each on 16 vCPUs (Intel Xeon).", "PBEsol+U single point, 8 runs (12 atoms, 3×3×3 k-mesh, spin-polarised): 12 to 28 s each on 4 vCPUs (Intel Xeon), summing to 2.8 min.", "PBEsol+U search for the lowest filling of the orbitals (12 atoms, 3×3×3 k-mesh, spin-polarised, light settings): 48 s on 4 vCPUs (Intel Xeon).", "r²SCAN single point with independent-particle optics, 2 runs (12 atoms, 294 k-points, spin-polarised): 61 s (1 k-point for the optics, 45 empty bands) and 8.1 min (64 empty bands, k·p interpolation between the k-points) on 16 vCPUs (Intel Xeon).", "Together these used 4.7 vCPU-hours."]}}